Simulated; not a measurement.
{"formula": "Sr2Cu2Zn", "space_group": "Immm", "property": "electron–phonon coupling and superconductivity", "method": {"name": "Harmonic phonons and their coupling to the electrons by linear response in r²SCAN, without spin–orbit coupling, and then the isotropic Eliashberg equations, with an assumed μ* of 0.13, the conventional value (arXiv:cond-mat/9604124), which we take at the phonons' root mean square energy", "program": "dft", "known_error": "In our tests on 39 superconductors it gave 0.3 to 5.5 times the measured transition temperature, and typically 1.3 times, on 20 its λ was typically 1.5 times the value inferred from experiment, and a few metals that hardly superconduct, or don't, got transitions of up to 12 K."}, "notes": ["The mesh of phonons stands for a supercell 11 Å wide. The electrons' smearing of 0.4 eV, with which the phonons were calculated, can hide a weak charge-density wave. For the sums over the Fermi surface, the phonons and their coupling were interpolated onto a much denser mesh.", "A transition temperature of zero means that none was found down to 0.1 K.", "Our own script gets the gap at 0 K, which is Δ and not 2Δ, from the isotropic transition by Mitrović's fit, the coherence length from that gap, and the penetration depth from λ and the plasma energy, as means over directions for a crystal without defects."], "caution": "Some of these results are doubtful; see the notes after them.", "values": {"electron_phonon_coupling_lambda": 0.4, "lambda_by_the_element_that_moves": {"Sr": 0.16, "Cu": 0.14, "Zn": 0.1}, "three_lowest_branches_share_of_lambda_percent": 51, "most_strongly_coupled_share_of_the_zone_that_gives_half_of_lambda_percent": 40, "superconducting_temperature_K": 0.16, "superconducting_temperature_at_other_mu_star_K": {"0.10": 0.38, "0.16": 0}, "superconducting_temperature_anisotropic_K": 0.21, "superconducting_temperature_by_mcmillans_formula_K": 0.19, "superconducting_temperature_by_allen_and_dynes_formula_K": 0.19, "superconducting_gap_meV": 0.025, "london_penetration_depth_nm": 57, "coherence_length_nm": 3500, "sommerfeld_coefficient_with_phonon_enhancement_mJ_per_K2_per_mol_of_formula_units": 8.2, "states_of_both_spins_at_fermi_level_per_eV_per_atom": 0.49, "plasma_energy_eV": 4.1, "root_mean_square_fermi_speed_1e6_m_per_s": 0.56, "coupling_weighted_logarithmic_mean_phonon_energy_meV": 8.6, "coupling_weighted_root_mean_square_phonon_energy_meV": 11, "lambda_times_mean_square_phonon_energy_meV2": 47, "phonon_energy_below_which_half_of_lambda_lies_meV": 8.9, "highest_phonon_energy_meV": 28}, "structure": {"cell": {"a": 4.275, "b": 6.058, "c": 9.546}, "sites": [["Sr", "4i", 0, 0, 0.314], ["Cu", "4g", 0, 0.2042, 0], ["Zn", "2b", 0, 0.5, 0.5]], "relaxed_in": "r²SCAN", "starting_structure": "a calculated one from the Alexandria database"}, "ground_state": {"method": "r²SCAN", "program": "dft", "energy_above_hull_meV_per_atom": 40, "magnetic_order": "none"}, "notes_on_the_results": {"notes": ["The anisotropic transition temperature is from equations that let the gap vary over the Fermi surface, and follow the density of states away from the Fermi level. At a quarter of that temperature, the middle 90% of the states at the Fermi level have gaps of 0.022 to 0.043 meV, a spread of 71% of their mean. With a transition under 1 K, that spread is unsure, and isn't among the values.", "With an eighth of the points on the mesh for the Fermi surface, λ comes out 2% higher, and the transition within 0.1 K. The full mesh's density of states is within 3% of the converged one. The phonons' own mesh wasn't refined. At q = (0.5, 0, 0.5) and q = (0.5, 0.5, 0) in the reciprocal axes of the cell that is given, where a distortion would double the primitive cell, the phonons are merely interpolated, so an instability there could be missed."]}, "run_times": {"this_property": ["r²SCAN single point, 2 runs (5 atoms): 6 s (72 k-points) and 15 s (768 k-points) on 4 vCPUs (Intel Xeon).", "r²SCAN relaxation (5 atoms, 288 k-points, 3 steps): 13 s on 4 vCPUs (Intel Xeon).", "r²SCAN DFPT electron–phonon coupling with its ground state, Boltzmann resistivity and Eliashberg equations (5 atoms, 324 k-points, 12-point q-mesh, 6,144-point fine k- and q-mesh): 24 min on 60 vCPUs (Intel Xeon).", "Together these used 24 vCPU-hours."]}}